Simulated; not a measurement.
{"formula": "C8H6ClNO4", "space_group": "P-1", "property": "Bader charges", "method": {"name": "r²SCAN+rVV10, with Bader's analysis of the density", "program": "our DFT code", "known_error": "In our tests on over 100 crystals, our DFT code's and VASP's mean charges of an element differed by 0.01 e in the median, and by about 0.3 e at most, in perchlorates, where our DFT code's match a calculation with all the electrons."}, "notes": ["Sites are numbered by element in the order of the structure's list, and are given only where an element's atoms differ by 0.05 e or more.", "A Bader charge is not an oxidation state: in a salt it's usually smaller, and in an alloy it also counts how the atoms share the space.", "Our own script averages the atoms' charges, and gives any maximum of the density on a bond between two like atoms of a non-metal or metalloid to those atoms.", "The remaining notes are on the crystal's structure and ground state.", "In a crystal of molecules, the gap in r²SCAN+rVV10 was typically 35 to 45% narrower than by G₀W₀ in our tests."], "structure": {"cell": {"a": 7.151, "b": 7.137, "c": 9.527, "alpha": 96.97, "beta": 95.94, "gamma": 119.22}, "sites": [["C", "2i", 0.0614, 0.3081, 0.1984], ["C", "2i", 0.1131, 0.7228, 0.9167], ["C", "2i", 0.1158, 0.8033, 0.0576], ["C", "2i", 0.2056, 0.4143, 0.4461], ["C", "2i", 0.2756, 0.6774, 0.8867], ["C", "2i", 0.2832, 0.844, 0.1663], ["C", "2i", 0.4391, 0.713, 0.9962], ["C", "2i", 0.4462, 0.7986, 0.1371], ["H", "2i", -0.008, 0.8403, 0.0832], ["H", "2i", 0.1669, 0.4784, 0.5409], ["H", "2i", 0.1885, 0.2553, 0.4518], ["H", "2i", 0.2759, 0.616, 0.7773], ["H", "2i", 0.3693, 0.529, 0.4316], ["H", "2i", 0.4337, 0.3195, 0.028], ["O", "2i", 0.0474, 0.39, 0.3273], ["O", "2i", 0.1126, 0.8777, 0.3513], ["O", "2i", 0.2008, 0.2626, 0.1777], ["O", "2i", 0.4617, 0.0978, 0.3775], ["N", "2i", 0.287, 0.9465, 0.3101], ["Cl", "2i", 0.3479, 0.1638, 0.7319]], "relaxed_in": "r²SCAN+rVV10", "starting_structure": "a measured one from the Crystallography Open Database"}, "values": {"mean_charges_e": {"C": 0.31, "H": 0.1, "O": -0.83, "N": 0.4, "Cl": -0.17}, "charges_of_unlike_sites_e": {"C1": 1.65, "C2": 0.01, "C3": 0.03, "C4": 0.41, "C5": 0.0, "C6": 0.26, "C7": 0.03, "C8": 0.09, "H1": 0.13, "H2": 0.08, "H3": 0.08, "H4": 0.12, "H5": 0.07, "H6": 0.13, "O1": -1.15, "O2": -0.48, "O3": -1.23, "O4": -0.46}, "mean_basin_volumes_Å3": {"C": 9.0, "H": 5.9, "O": 15.8, "N": 6.9, "Cl": 28.7}}, "ground_state": {"method": "r²SCAN+rVV10", "program": "our DFT code", "energy_above_hull_meV_per_atom": 428, "magnetic_order": "none"}, "notes_on_the_results": {"notes": ["The remaining notes are on the crystal's structure and ground state.", "Its volume ends 9% smaller than in the measured structure from which it began. The calculation leaves out thermal and zero-point expansion."]}, "run_times": {"this_property": ["Our DFT code, r²SCAN+rVV10 single point with Bader charges (40 atoms, 100 k-points): 40 s on 16 vCPUs (Intel Xeon)."]}}